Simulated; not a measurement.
{"formula": "AlC3NH8Cl2", "space_group": "P-1", "property": "electric field gradients and quadrupole couplings", "method": {"name": "r²SCAN+rVV10", "program": "dft", "known_error": "In our tests on 74 crystals, 83 quadrupole couplings of various elements lay typically 10% from the measured ones, and within 25% four times in five, though small ones can be far off."}, "notes": ["The gradients are for atoms at rest. Vzz is the tensor's principal value of largest size. A coupling is the size of eQVzz/h, for the isotope's tabulated quadrupole moment Q (Stone, IAEA, INDC(NDS)-0833, 2021). A site's number counts its element's sites in the structure's order.", "Our tests had no ²H, and no ¹⁴N in a molecule. Where water or a CH₃, NH₃ or NH₄ group turns, a measured coupling is an average, and can be far smaller.", "The remaining notes are on the crystal's structure and ground state.", "In a crystal of molecules, the gap in r²SCAN+rVV10 was typically 35 to 45% narrower than by G₀W₀ in our tests."], "caution": "Some of these results are doubtful; see the notes after them.", "values": {"sites": {"N": {"Vzz_1e21_V_per_m2": -6.33, "asymmetry": 0.84, "isotope": "14N", "quadrupole_coupling_size_MHz": 3.13, "highest_NQR_line_MHz": 3.0}, "H1": {"Vzz_1e21_V_per_m2": 2.72, "asymmetry": 0.09, "isotope": "2H", "quadrupole_coupling_size_MHz": 0.188, "highest_NQR_line_MHz": 0.145}, "H2": {"Vzz_1e21_V_per_m2": 2.69, "asymmetry": 0.07, "isotope": "2H", "quadrupole_coupling_size_MHz": 0.186, "highest_NQR_line_MHz": 0.143}, "H3": {"Vzz_1e21_V_per_m2": 2.74, "asymmetry": 0.06, "isotope": "2H", "quadrupole_coupling_size_MHz": 0.189, "highest_NQR_line_MHz": 0.145}, "H4": {"Vzz_1e21_V_per_m2": 2.81, "asymmetry": 0.02, "isotope": "2H", "quadrupole_coupling_size_MHz": 0.195, "highest_NQR_line_MHz": 0.147}, "H5": {"Vzz_1e21_V_per_m2": 2.63, "asymmetry": 0.07, "isotope": "2H", "quadrupole_coupling_size_MHz": 0.182, "highest_NQR_line_MHz": 0.139}, "H6": {"Vzz_1e21_V_per_m2": 2.66, "asymmetry": 0.09, "isotope": "2H", "quadrupole_coupling_size_MHz": 0.184, "highest_NQR_line_MHz": 0.142}, "H7": {"Vzz_1e21_V_per_m2": 2.79, "asymmetry": 0.03, "isotope": "2H", "quadrupole_coupling_size_MHz": 0.193, "highest_NQR_line_MHz": 0.146}, "H8": {"Vzz_1e21_V_per_m2": 2.82, "asymmetry": 0.02, "isotope": "2H", "quadrupole_coupling_size_MHz": 0.195, "highest_NQR_line_MHz": 0.147}, "Al": {"Vzz_1e21_V_per_m2": -0.89, "asymmetry": 0.7, "isotope": "27Al", "quadrupole_coupling_size_MHz": 3.14, "highest_NQR_line_MHz": 0.874}, "C1": {"Vzz_1e21_V_per_m2": 3.25, "asymmetry": 0.04}, "C2": {"Vzz_1e21_V_per_m2": 3.32, "asymmetry": 0.19}, "C3": {"Vzz_1e21_V_per_m2": 0.62, "asymmetry": 0.23}, "Cl1": {"Vzz_1e21_V_per_m2": 11.7, "asymmetry": 0.05, "Vzz_axis": "towards a neighbouring Al", "isotope": "35Cl", "quadrupole_coupling_size_MHz": 23.2, "highest_NQR_line_MHz": 11.6}, "Cl2": {"Vzz_1e21_V_per_m2": 11.6, "asymmetry": 0.1, "Vzz_axis": "towards a neighbouring Al", "isotope": "35Cl", "quadrupole_coupling_size_MHz": 22.8, "highest_NQR_line_MHz": 11.4}}}, "structure": {"cell": {"a": 6.694, "b": 7.254, "c": 8.063, "alpha": 91.13, "beta": 112.58, "gamma": 110.58}, "sites": [["N", "2i", 0.1292, 0.143, 0.1555], ["H", "2i", 0.1501, 0.9028, 0.7635], ["H", "2i", 0.0615, 0.3461, 0.2993], ["H", "2i", 0.1266, 0.1569, 0.42], ["H", "2i", 0.2758, 0.629, 0.5711], ["H", "2i", 0.3851, 0.4351, 0.2052], ["H", "2i", 0.4403, 0.2464, 0.114], ["H", "2i", 0.4625, 0.8754, 0.5836], ["H", "2i", 0.4944, 0.6705, 0.4897], ["Al", "2i", 0.066, 0.863, 0.0967], ["C", "2i", 0.0369, 0.1884, 0.2859], ["C", "2i", 0.3806, 0.2834, 0.2137], ["C", "2i", 0.4559, 0.7239, 0.5966], ["Cl", "2i", 0.1198, 0.3152, 0.7639], ["Cl", "2i", 0.3631, 0.8033, 0.1214]], "relaxed_in": "r²SCAN+rVV10", "starting_structure": "a calculated one from the Materials Project"}, "ground_state": {"method": "r²SCAN+rVV10", "program": "dft", "energy_above_hull_meV_per_atom": 99, "magnetic_order": "none"}, "notes_on_the_results": {"notes": ["By Löwdin's projections, Cl1's p orbital along the axis of Vzz holds 1.70 electrons, and the two across it 1.90 each on average; Cl2's p orbital along the axis of Vzz holds 1.70 electrons, and the two across it 1.90 each on average. These counts move charge from anions to cations, so they compare only between sites with like neighbours, and to about 0.03 electron. In our tests such counts followed large changes of a gradient, but not always those of about 10%.", "Where the asymmetry is near 1, Vzz's sign and axis say little."]}, "run_times": {"this_property": ["r²SCAN+rVV10 single point with electric field gradients (30 atoms, 120 k-points): 12 s on 16 vCPUs (AMD EPYC).", "r²SCAN+rVV10 single point (30 atoms, 120 k-points): 22 s on 16 vCPUs (AMD EPYC).", "Together these used 9.1 vCPU-minutes."]}}